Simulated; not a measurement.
{"formula": "TaRuAs", "space_group": "P-6m2", "property": "optical response and colour of a metal", "method": {"name": "r²SCAN", "program": "dft", "known_error": "In our tests on 21 metals, its reflectance near 633 nm missed the measured one by 4 percentage points in the median, but by 19 to 28 in copper, TiN and AuAl₂, and in an earlier test by 38 in VN."}, "notes": ["The spectrum is that of independent particles, without local fields or spin–orbit coupling. The free electrons' damping isn't calculated, but taken as 0.1 eV. The transitions between bands are smeared by 0.1 eV, and their lifetimes, which would smooth peaks and dips, are left out.", "A reflectance is a flat surface's at normal incidence, and the colour is that of its mirror reflection in daylight. They and ε are means over polarisations. The film is free-standing and has that mean ε, and the sunlight is AM1.5G. The sphere is far smaller than the wavelength, and a value for a range is a mean over photon energy. The dip is the lowest clear local minimum from 390 to 750 nm, and its place is only rough.", "The lowest plasmon is taken as the first energy at which ε₁ rises through zero with an ε₂ under 2, or under 5 if that zero is sharp. The strongest peak of energy loss can lie far higher. Over 8 eV ε₁ often grazes zero, so the plasmon can be many eV wide, and another zero could have counted. Its energy hasn't been tested against measurement."], "structure": {"cell": {"a": 4.248, "c": 2.921}, "sites": [["Ta", "1a", 0, 0, 0], ["Ru", "1d", "1/3", "2/3", 0.5], ["As", "1f", "2/3", "1/3", 0.5]], "relaxed_in": "r²SCAN", "starting_structure": "a calculated one from the Alexandria database"}, "values": {"unscreened_plasma_energy_of_free_electrons_eV": 3.68, "least_unscreened_plasma_energy_over_polarisations_eV": 3.59, "polarisation_of_plasmon_and_onset": "none, as they are those of the mean ε", "lowest_plasmon_eV": 23.02, "interband_onset_eV": null, "reflectance_percent": {"450 nm": 59, "550 nm": 56, "633 nm": 52, "650 nm": 54}, "permittivity_at_633_nm": {"ε1": 18, "ε2": 18}, "dip_in_reflectance": {"wavelength_nm": 610, "reflectance_percent": 52}, "interband_ε2": {"0.5 eV": 61, "0.75 eV": 40, "1 eV": 28, "1.25 eV": 26, "1.5 eV": 26, "2 eV": 19, "3 eV": 30, "5 eV": 13}, "colour_CIELAB": {"L*": 79, "a*": -2, "b*": -4, "C*": 4}, "sunlight_absorbed_by_an_opaque_piece_percent": 44, "daylight_through_a_10_nm_film_percent": 15, "width_of_hyperbolic_range_eV": 0.0, "absorption_of_a_small_sphere_in_water_um2_per_um3": {"400 to 700 nm": 7.2, "700 to 1350 nm": 2.8}, "mean_interband_ε2_from_800_to_2500_nm": 35}, "ground_state": {"method": "r²SCAN", "program": "dft", "energy_above_hull_meV_per_atom": 137, "magnetic_order": "none"}, "notes_on_the_results": {"notes": ["The free electrons' plasma energy is 3.68 eV (3.6 across c and 3.8 along c). The mean ε₁ first rises through zero at 0.83 eV, but with an ε₂ of 38 that is too damped to count as a plasmon. The lowest zero that is sharp, or has little loss, is the plasmon at 23.02 eV.", "Up to 8 eV, the mean ε₂ of the transitions between bands has local peaks of 62 at 0.5 eV and 35 at 2.6 eV. It is already over 1 at 0.3 eV, the lowest energy that is looked at, so no onset is given. A clear window, in which it stays under 1 just above the plasmon, is looked for only where the plasmon lies under 5 eV.", "At 633 nm, by axis, ε is 28 + 19i across c and −2.1 + 18i along c. Depending on the polarisation, it reflects 51% across c and 54% along c, a contrast of 3 points.", "Between 0.5 and 5 eV, a small sphere of it in water absorbs with its most prominent peak at 1.96 eV, where its cross-section for each volume is 5.9 μm² per μm³ and ε is −2.0 + 18i for the polarisation that absorbs most. By 5 eV that cross-section has risen further, to 40. The sphere's plasmon needs ε₁ near −3.5 and a small ε₂.", "From 1.29 eV to 1.99 eV, ε₁ is negative for one polarisation and positive for another, and that is the widest of several such stretches. But to count as hyperbolic it has to be larger in size than ε₂ in both, and no such range is 0.05 eV wide. Within that stretch it comes nearest at 1.60 eV, where ε is 22 + 15i across c and −20 + 34i along c.", "The remaining notes are on the crystal's structure and ground state.", "The crystal lies 137 meV per atom above another structure of this formula, one built by analogy with a form of TaRuSb, in space group F-43m."]}, "run_times": {"this_property": ["r²SCAN single point with independent-particle optics (3 atoms, 1,500 k-points, 48 bands, k·p interpolation between the k-points): 46 s on 4 vCPUs (Intel Xeon)."]}}